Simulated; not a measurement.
{"formula": "BaFeSi4O10", "space_group": "P2_12_12", "property": "lattice thermal conductivity", "of": {"temperature_K": 600}, "method": {"name": "the phonons' Boltzmann equation with three-phonon, four-phonon and isotope scattering but none by spins, and wave-like tunnelling between branches, on forces from r²SCAN+U", "program": "The DFT code, phono3py 4.13 and FourPhonon 1.3, with our own scripts for the force constants", "known_error": "In our tests near 300 K, some in PBEsol, crystals that were too anharmonic for this method or had imaginary modes came out at 0.3 to 4 times the measured value."}, "notes": ["The crystal is taken as perfectly ordered, and any mixing of its elements on one kind of site, as in a solid solution, would usually lower the conductivity, and greatly if their masses differ widely.", "The forces are those of the ferromagnetic state that was calculated, at 0 K. Heat that the spins carry is left out, and so is their scattering of phonons. That scattering would lower the lattice's part, above all where the spins are disordered. In our test at 300 K, MnF₂, MnO and MnTe, and NiO and Fe₂O₃ with a U, came out at 0.7 to 1.4 times their measured conductivities, but Cr₂O₃ at 3.4 times.", "An element's sites are numbered in the order in which the structure lists them.", "Wavevectors q are in the reciprocal axes of the conventional cell.", "The remaining notes are on the crystal's structure and ground state.", "In our tests on oxides, the gap in r²SCAN with a U missed measured ones by 0.5 eV on average, and was about as often too wide as too narrow.", "r²SCAN+U can choose the wrong magnetic order, or give one to a crystal that really has none."], "caution": "Some of these results are doubtful; see the notes after them.", "structure": {"cell": {"a": 7.416, "b": 7.564, "c": 8.084}, "sites": [["Ba", "2a", 0, 0, 0.0236], ["Fe", "2b", 0, 0.5, 0.81], ["Si", "4c", 0.1846, 0.2798, 0.3279], ["Si", "4c", 0.2426, 0.6844, 0.2948], ["O", "4c", 0.0274, 0.7194, 0.2731], ["O", "4c", 0.1499, 0.2762, 0.8528], ["O", "4c", 0.1923, 0.2552, 0.5263], ["O", "4c", 0.2259, 0.6266, 0.7769], ["O", "4c", 0.2251, 0.9705, 0.7194]], "relaxed_in": "r²SCAN+U (U = 2.5 eV on Fe)", "starting_structure": "a calculated one from the Materials Project"}, "values": {"conductivity_W_per_m_K": null}, "ground_state": {"method": "r²SCAN+U", "program": "dft", "energy_above_hull_meV_per_atom": 0, "magnetic_order": "ferromagnetic", "kind_of_order_is_decided_in_this_method": false}, "notes_on_the_results": {"notes": ["The conductivity isn't settled, since the calculation gives its phonons a mean width of 13.4% of their frequencies, which is too wide for the method, whose limit is 8%. That width may be the method's error, since the crystal has stiff bonds, with phonons up to 1253 cm⁻¹, and where such bonds swing, as in a molecular ion, this method can overstate four-phonon scattering. Without four-phonon scattering, whose calculated rates are unsure once they are so high, the mean width would be 5.6%. The fitted force constants give no imaginary phonon.", "The solution itself came to 1.24 W/(m K), as a mean over directions. That and the figures below may be far off, and count as no values. In our tests, crystals that were too anharmonic mostly came out at 0.4 to 0.9 times their measured conductivities, but CuI at 4 times. The force constants were fitted to the forces in 70 randomly displaced supercells, with Born charges found by perturbation theory with PBEsol+U, on the crystal as relaxed in that, with a U of 3.5 eV on Fe.", "By direction, the solution came to 1.42 W/(m K) along a, 1.53 along b and 0.75 along c.", "The heat capacity is 2.52 MJ/(m³ K). In displacements as large as classical thermal motion's, the cubic forces are 19% of the harmonic ones. The strongest bonds set that figure, which says little of a loosely held atom. Over all the modes, most of which carry little heat, the phonons' widths are on average 13.4% of their frequencies, and would be 5.6% without four-phonon scattering. Four-phonon collisions make 37% of the scattering of those that carry the heat.", "Half of the heat is carried by phonons below 236 cm⁻¹, and nine tenths below 690, in a spectrum that reaches 1253 and whose widest gap runs from 789 to 966. Half is carried by free paths of over 0.46 nm, in modes that hold 9.4% of the heat capacity. Half is carried by phonons that are faster than 1.9 km/s, and half by those that live longer than 0.25 ps. These medians follow whichever modes still carry the heat, so more scattering can raise them. Those figures are of the mean over directions. In the worst one, half of the heat is carried by modes that hold 0.71% of the heat capacity, and the carriers' velocities have a median component that way of 1.4 km/s, and their lifetimes a median of 0.36 ps. In the best, those are 4.6%, 1.7 km/s and 0.25 ps.", "By frequency, in steps of 100 cm⁻¹ from zero, the shares of the heat are 28, 15, 19, 10, 5, 4, 9 and 5%, with 4% above 800. By branch, counted from the lowest at each wavevector, the first 6 carry 5, 12, 5, 1, 2 and 1%, and the other 90 together 76%.", "These are the 8 modes with the largest shares of the heat on this mesh of 175 wavevectors, each with its number of equivalent wavevectors, its frequency, speed and lifetime, and their joint share: branch 2 at q = (0, 1/5, 1/5), ×4, 36 cm⁻¹, 2.9 km/s, 2.4 ps, 2.2%; branch 2 at q = (1/7, 1/5, 1/5), ×8, 40 cm⁻¹, 2.7 km/s, 1.6 ps, 2.2%; branch 2 at q = (1/7, 0, 0), ×2, 25 cm⁻¹, 3.6 km/s, 3.4 ps, 2.0%; branch 2 at q = (0, 0, 1/5), ×2, 25 cm⁻¹, 3.0 km/s, 3.1 ps, 1.8%; branch 1 at q = (0, 1/5, 0), ×2, 26 cm⁻¹, 2.7 km/s, 2.8 ps, 1.5%; branch 2 at q = (0, 1/5, 0), ×2, 33 cm⁻¹, 2.9 km/s, 2.5 ps, 1.4%; branch 3 at q = (0, 0, 1/5), ×2, 39 cm⁻¹, 4.4 km/s, 0.89 ps, 1.1%; branch 2 at q = (1/7, 0, 1/5), ×4, 34 cm⁻¹, 2.9 km/s, 0.98 ps, 0.9%. The modes nearest Γ also stand for the longer waves that the mesh misses, so their shares, and those of the lowest frequencies, depend on the mesh. The four-phonon rates are sampled at random, so the lifetime and share of a mode that is scattered mostly that way can be far off.", "It would be 26% higher without four-phonon scattering, the same with one isotope of each element, and the same by relaxation times. Tunnelling between modes gives 74% of it, or 0.92 W/(m K), which is left out of the shares of the heat above. In grains of 100 nm, whose walls scatter every phonon, it is 1.23 W/(m K), or 99% as much. That includes 0.92 W/(m K) of tunnelling, which was calculated again with the walls' scattering added to the modes' widths. Of the heat in those grains, tunnelling aside, half is carried below 238 cm⁻¹ and nine tenths below 690, and the lowest three branches carry 20%. With tunnelling, the conductivity within such a grain is 1.42 W/(m K) along a, 1.53 along b and 0.75 along c. Tunnelling isn't calculated again for the mean values without four-phonon scattering and with one isotope of each element, but is held at 0.92 W/(m K).", "By the fitted force constants, the lowest optical mode at Γ is 44 cm⁻¹, with 60% of its kinetic energy on Ba and 33% on O (14% on O1 and 13% on O3); and the lowest mode of the waves that double the cell, at q = (1/2, 0, 0), is 36 cm⁻¹, with 48% of its kinetic energy on O (15% on O3 and 14% on O4), 28% on Ba and 17% on Si (10% on Si1). Under 40 cm⁻¹ the fit can be off by tens of cm⁻¹, and can hide a weak instability. A mode can be low because its atoms are heavy, so these shares needn't show which atom is held most loosely.", "At 600 K its phonons are strongly damped. Heat then also shifts their frequencies, which is left out, and can change the value by a third or more. The widths and the four-phonon share may be too high, and the conductivity too low, since the crystal has stiff bonds, with phonons up to 1253 cm⁻¹, and where such bonds swing, as in a molecular ion, this method can overstate four-phonon scattering.", "A separate calculation of its harmonic spectrum, by frozen waves, found no imaginary mode at its own wavevectors.", "The remaining notes are on the crystal's structure and ground state.", "The magnetic order is undecided, since the lowest states are too close to rank with confidence.", "The gap depends on the order: in r²SCAN+U and on the same k-points, another state, with opposed spins and no net moment, has a gap that is 0.10 eV wider."]}, "run_times": {"this_property": ["Drawing of randomly displaced supercells: 4 s on 4 vCPUs (Intel Xeon).", "r²SCAN+U single point, 74 runs (spin-polarised): from 20 s (96 atoms, 4 k-points) to 2.1 min (160 atoms, 4 k-points) on 16 vCPUs, summing to 66 min.", "PBEsol+U single point, 2 runs (32 atoms, 3×3×3 k-mesh, spin-polarised): 35 to 38 s each on 4 vCPUs (AMD EPYC).", "PBEsol+U single point (32 atoms, 96 k-points, spin-polarised): 33 s on 16 vCPUs (AMD EPYC).", "PBEsol+U search for the lowest filling of the orbitals (32 atoms, 8 k-points, spin-polarised, light settings): 51 s on 4 vCPUs (AMD EPYC).", "PBEsol+U relaxation (32 atoms, 3×3×3 k-mesh, spin-polarised, 6 steps): 26 s on 16 vCPUs (AMD EPYC).", "PBEsol+U single point with band energies, 2 runs (32 atoms, 96 k-points, spin-polarised): 37 s (bands at 4 k-points) and 49 s (bands at 36 k-points) on 16 vCPUs (AMD EPYC).", "PBEsol+U DFPT permittivity and Born charges with their ground state (32 atoms, 3×3×3 k-mesh, further k-points of its own for the field's response, spin-polarised): 72 s on 16 vCPUs (AMD EPYC).", "phono3py and FourPhonon, phonon Boltzmann transport with three-phonon scattering and randomly sampled four-phonon processes, after a fit of force constants to given forces (32 atoms, 175 three-phonon q-points): 9.1 min on 16 vCPUs (Intel Xeon).", "Together these used 21 vCPU-hours."]}}